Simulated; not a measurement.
{"formula": "YF3", "space_group": "Pnma", "property": "orbital make-up of the electronic states", "method": {"name": "r²SCAN, with Löwdin's projections of the states", "program": "our DFT code", "known_error": "In our tests on 61 crystals, our DFT code and VASP agreed within 0.05 eV on a centre and 1 point on a share nine times in ten, but another choice of orbitals often changes a share by 10 to 60% of itself, and typically moves a centre by 0.1 eV, or by 0.3 for an early metal's d and 0.7 for a metal's p."}, "notes": ["Our DFT code projects the states on free atoms' orbitals, made orthogonal by Löwdin's method, and our own script averages over energy, so counts and shares are approximate.", "A shell's centre is the mean energy of the middle 80% of its filled states, over all its element's atoms, and its marks are the means around their 10% and 90% points. Its count includes its share of the bonds, so a formally empty shell has one too.", "What a shell has below the lowest energy that is counted, as in the 2s bands of N, O and F, is left out, so its count can be short.", "Energies are from the valence-band top, and states are counted down to −12 eV. A shell may have gaps between its marks, so its centre is a mean and needn't be a level. Weight in a distant band can pull a mark far out, and the centre too.", "The shares of the highest filled and the lowest empty state are means over any states that are degenerate with them. Those within 0.3 eV can differ, since a flatter band nearby can outweigh that state.", "The rest of the states lies in shells that aren't named, such as most elements' outer s, or in no orbital, as between the atoms. Most metals' empty p shells aren't projected on, so their neighbours' counts and shares take in part of that weight.", "The d shell of Y is wide enough to take in part of the neighbours' states, so its weight in the filled states can be too high.", "The remaining notes are on the crystal's structure and ground state.", "The gap of a halide in r²SCAN is typically 25 to 35% too narrow, by our tests."], "structure": {"cell": {"a": 6.376, "b": 6.863, "c": 4.377}, "sites": [["Y", "4c", 0.1311, 0.25, 0.062], ["F", "4c", 0.4774, 0.25, 0.9118], ["F", "8d", 0.1653, 0.5632, 0.8796]], "relaxed_in": "r²SCAN", "starting_structure": "a measured one from the Crystallography Open Database"}, "values": {"filled_shells": {"Y 4d": {"electrons_per_atom": 0.9, "centre_eV": -2.39, "lower_mark_eV": -3.3, "upper_mark_eV": -1.1}, "F 2p": {"electrons_per_atom": 5.6, "centre_eV": -1.51, "lower_mark_eV": -3.0, "upper_mark_eV": -0.3}}, "shares_within_0.3_eV_of_the_valence_band_top_percent": {"F 2p": 99}, "shares_within_0.3_eV_of_the_conduction_band_bottom_percent": {"Y 4d": 86, "F 2p": 4, "the rest": 11}, "shares_of_the_highest_filled_state_percent": {"F 2p": 100}, "shares_of_the_lowest_empty_state_percent": {"Y 4d": 90, "F 2p": 3, "the rest": 7}}, "ground_state": {"method": "r²SCAN", "program": "our DFT code", "energy_above_hull_meV_per_atom": 0, "magnetic_order": "none"}, "run_times": {"this_property": ["Our DFT code, r²SCAN single point with density of states (16 atoms, 96 k-points, 936-point k-mesh for the density of states): 24 s on 16 vCPUs (AMD EPYC)."]}}